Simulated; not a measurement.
{"formula": "Pt2Cu2Ge", "space_group": "R-3m", "property": "plasma frequency and Fermi velocity", "method": {"name": "r²SCAN", "program": "The DFT code and BoltzTraP2 26.3.1", "known_error": "In our tests on 28 metals, its plasma frequencies missed the measured ones by 13% in the median and were mostly too high, most of all in the magnets Fe and FeSn, at 1.7 and 2.6 times the measured."}, "notes": ["BoltzTraP2 interpolated the bands from 366 irreducible k-points. The sums over the Fermi surface are at 300 K, without spin–orbit coupling. The plasma frequency is Drude's, unscreened. All electrons are taken to have one mean free path λ, which isn't calculated. Correlations that make electrons heavier are left out."], "structure": {"cell": {"a": 4.132, "c": 13.924}, "sites": [["Pt", "6c", 0, 0, 0.3968], ["Cu", "6c", 0, 0, 0.1818], ["Ge", "3a", 0, 0, 0]], "relaxed_in": "r²SCAN", "starting_structure": "a calculated one from the Alexandria database"}, "values": {"plasma_frequency_eV": 5.84, "rms_fermi_velocity_1e5_m_per_s": 9.65, "resistivity_times_mean_free_path_1e-16_ohm_m2": 14.1, "lowest_plasma_frequency_eV": 4.39, "highest_plasma_frequency_eV": 6.44, "resistivity_times_mean_free_path_along_best_axis_1e-16_ohm_m2": 11.8, "resistivity_times_mean_free_path_along_worst_axis_1e-16_ohm_m2": 23.0}, "ground_state": {"method": "r²SCAN", "program": "dft", "energy_above_hull_meV_per_atom": 51, "magnetic_order": "none"}, "notes_on_the_results": {"notes": ["The plasma frequency is 6.44 eV in the ab plane and 4.39 along c, with a root mean square of 5.84. On their own k-mesh, these sums have 0.19 states per eV and atom at the Fermi level.", "The resistivity times λ is 11.8 × 10⁻¹⁶ Ω m² in the ab plane and 23.0 along c, with a harmonic mean of 14.1."]}, "run_times": {"this_property": ["r²SCAN single point with band energies, 3 runs (5 atoms, 675 k-points): from 12 s (bands at 146 k-points) to 21 s (bands at 320 k-points) on 4 vCPUs (AMD EPYC), summing to 50 s.", "BoltzTraP2, band interpolation and Boltzmann transport, 2 runs (5 atoms, 3 bands): 8 s (146 irreducible k-points) and 8 s (366 irreducible k-points) on 4 vCPUs (AMD EPYC).", "Together these used 4.4 vCPU-minutes."]}}